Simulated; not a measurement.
{"formula": "Sr2CoInO5", "space_group": "Cmc2_1", "property": "Bader charges", "method": {"name": "r²SCAN+U (U = 2.3 eV on Co), with Bader's analysis of the density", "program": "our DFT code", "known_error": "In our tests on over 100 crystals, our DFT code's and VASP's mean charges of an element differed by 0.01 e in the median, and by about 0.3 e at most, in perchlorates, where our DFT code's match a calculation with all the electrons."}, "notes": ["Sites are numbered by element in the order of the structure's list, and are given only where an element's atoms differ by 0.05 e or more.", "A Bader charge is not an oxidation state: in a salt it's usually smaller, and in an alloy it also counts how the atoms share the space.", "Our own script averages the atoms' charges, and gives any maximum of the density on a bond between two like atoms of a non-metal or metalloid to those atoms.", "The remaining notes are on the crystal's structure and ground state.", "In our tests on oxides, the gap in r²SCAN with a U missed measured ones by 0.5 eV on average, and was about as often too wide as too narrow.", "r²SCAN+U can choose the wrong magnetic order, or give one to a crystal that really has none."], "values": {"mean_charges_e": {"Sr": 1.59, "Co": 1.59, "In": 1.85, "O": -1.33}, "charges_of_unlike_sites_e": {"O1": -1.26, "O2": -1.38, "O3": -1.34, "O4": -1.4, "O5": -1.24}, "mean_basin_volumes_Å3": {"Sr": 15.7, "Co": 9.0, "In": 12.1, "O": 13.9}}, "structure": {"cell": {"a": 3.363, "b": 13.757, "c": 10.562}, "sites": [["Sr", "4a", 0, 0.1057, 0], ["Sr", "4a", 0, 0.1447, 0.3711], ["Co", "4a", 0, 0.4731, 0.2341], ["In", "4a", 0, 0.2089, 0.6618], ["O", "4a", 0, 0.0463, 0.6494], ["O", "4a", 0, 0.2841, 0.0259], ["O", "4a", 0, 0.3237, 0.2928], ["O", "4a", 0, 0.3672, 0.6822], ["O", "4a", 0, 0.492, 0.8958]], "relaxed_in": "r²SCAN+U (U = 2.3 eV on Co)", "starting_structure": "a calculated one from the Alexandria database"}, "ground_state": {"method": "r²SCAN+U", "program": "our DFT code", "energy_above_hull_meV_per_atom": 63, "magnetic_order": "antiferromagnetic"}, "run_times": {"this_property": ["Our DFT code, r²SCAN+U single point with Bader charges (36 atoms, 90 k-points, spin-polarised): 76 s on 16 vCPUs (AMD EPYC)."]}}